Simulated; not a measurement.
{"formula": "NdPdAs", "space_group": "P6_3/mmc", "property": "Bader charges", "method": {"name": "r²SCAN, with Bader's analysis of the density", "program": "our DFT code", "known_error": "In our tests on ten compounds of lanthanides with 4f in the core, our DFT code's charge on the lanthanide was 0.03 to 0.08 e higher than VASP's, and no other element's differed by more."}, "notes": ["A Bader charge is not an oxidation state: in a salt it's usually smaller, and in an alloy it also counts how the atoms share the space.", "Our own script averages the atoms' charges, and gives any maximum of the density on a bond between two like atoms of a non-metal or metalloid to those atoms.", "Electrons between the atoms, as in an electride, count as an atom's unless the density has a maximum there.", "The remaining notes are on the crystal's structure and ground state.", "Nd is calculated as trivalent, with its 4f electrons held in the core, so their moment and levels are left out. Its PAW file is pslibrary's, regenerated with an added f projector that was set by agreement with VASP."], "values": {"mean_charges_e": {"Nd": 1.69, "Pd": -0.71, "As": -0.98}, "mean_basin_volumes_Å3": {"Nd": 19.4, "Pd": 21.4, "As": 23.6}}, "structure": {"cell": {"a": 4.352, "c": 7.854}, "sites": [["Nd", "2a", 0, 0, 0], ["Pd", "2c", "1/3", "2/3", 0.25], ["As", "2d", "1/3", "2/3", 0.75]], "relaxed_in": "r²SCAN", "starting_structure": "a calculated one from the Materials Project"}, "ground_state": {"method": "r²SCAN", "program": "our DFT code", "energy_above_hull_meV_per_atom": 0, "magnetic_order_without_4f_moments": "none"}, "notes_on_the_results": {"notes": ["The remaining notes are on the crystal's structure and ground state.", "The crystal's relaxation began in space group P6_3mc with 6 atoms in the primitive cell, and ended within 0.03 Å of the higher symmetry of space group P6_3/mmc."]}, "run_times": {"this_property": ["Our DFT code, r²SCAN single point with Bader charges (6 atoms, 1,008 k-points): 27 s on 4 vCPUs (AMD EPYC)."]}}